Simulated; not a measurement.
{"formula": "Cu2GaAlSe4", "space_group": "I-42m", "property": "Pockels effect", "method": {"name": "r²SCAN perturbation theory for χ⁽²⁾, the Raman tensors, the Born charges and the vibrations at Γ, in a clamped cell at 0 K and at low optical frequency", "program": "The DFT code, with our own scripts for combining those by Veithen, Gonze and Ghosez's formula", "known_error": "The error of these figures isn't known, since our tests against measurement counted no such run."}, "notes": ["Copper's filled 3d levels lie too high in r²SCAN, which often makes the gap far too narrow, so the electrons' response may be several times too large.", "The remaining notes are on the crystal's structure and ground state.", "r²SCAN puts Cu's and Ag's filled d levels too high, so such a compound's gap is typically 0.6 to 1.1 eV too narrow, and can close."], "caution": "Some of these results are doubtful; see the notes after them.", "structure": {"cell": {"a": 5.542, "c": 11.294}, "sites": [["Cu", "4d", 0, 0.5, 0.25], ["Ga", "2a", 0, 0, 0], ["Al", "2b", 0, 0, 0.5], ["Se", "8i", 0.2481, 0.2481, 0.3728]], "relaxed_in": "r²SCAN", "starting_structure": "a calculated one from the Alexandria database"}, "values": {"largest_r_pm_per_V": null, "largest_n3r_pm_per_V": null, "largest_n3r_over_the_permittivity_along_the_field_pm_per_V": null}, "ground_state": {"method": "r²SCAN", "program": "dft", "energy_above_hull_meV_per_atom": 13, "magnetic_order": "none"}, "notes_on_the_results": {"notes": ["This run failed a check, so its figures are only in these notes, as calculated, and aren't given as values. In r²SCAN the least direct gap is only 0.62 eV, under our limit of 0.7 eV, below which a response of third order depends strongly on the gap, and may not be converged.", "The electrons' response keeps r²SCAN's own gap, which is about 0.6 eV on its k-mesh, though a mesh can miss the band edges. The cell is clamped, as above its acoustic resonances, so the part that a piezoelectric strain adds is left out.", "r in pm/V, with its electrons' and its ions' parts in brackets, and x, y and z along a, b and c: r₄₁ = +1.73 (+1.41, +0.32), r₆₃ = +1.38 (+1.49, −0.11), and symmetry gives the rest.", "The largest coefficient for any polarisation of the light and direction of the field is 1.89 pm/V, for light polarised at θ = 51° from z and φ = 45° from x, and a field at θ = 64° from z and φ = 45° from x. The clamped permittivity along that field is 10.6.", "Of that coefficient, taken as positive, the electrons give +1.63 pm/V and the ions +0.25. The ions' largest parts come from the vibrations at 191 cm⁻¹ (+0.72 pm/V, with its kinetic energy 58% on Se and 42% on Cu), 228 cm⁻¹ (−0.48 pm/V, with 50% on Ga and 50% on Se) and 173 cm⁻¹ (+0.26 pm/V, with 44% on Cu, 40% on Se and 13% on Ga).", "The electrons' refractive index n at low frequency is 2.840 for light polarised across c and 2.922 along it. A field E changes the refractive index n by −n³rE/2.", "The product n³r reaches 44.7 pm/V, for about the same light and field as r.", "The ratio of n³r to the clamped permittivity along the field reaches 4.24 pm/V, for about the same light and field as r.", "The remaining notes are on the crystal's structure and ground state.", "Another structure of this formula, one from the Materials Project in space group I-4, lies 12 meV per atom below the crystal."]}, "run_times": {"this_property": ["r²SCAN DFPT Raman tensors and χ⁽²⁾ with their ground state (8 atoms, 4×4×4 k-mesh, 8×8×8 k-mesh for the density and further k-points of its own for the field's response): 7.8 min on 16 vCPUs (AMD EPYC).", "r²SCAN DFPT Γ-point phonons, permittivity and Born charges with their ground state (8 atoms, 245 k-points, further k-points of its own for the field's response): 2.5 min on 16 vCPUs (Intel Xeon).", "Together these used 2.8 vCPU-hours."]}}